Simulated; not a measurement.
{"formula": "LaAu3Ga4", "space_group": "P4/mmm", "property": "orbital make-up of the electronic states", "method": {"name": "r²SCAN, with Löwdin's projections of the states", "program": "our DFT code", "known_error": "In our tests on 61 crystals, our DFT code and VASP agreed within 0.05 eV on a centre and 1 point on a share nine times in ten, but another choice of orbitals often changes a share by 10 to 60% of itself, and typically moves a centre by 0.1 eV, or by 0.3 for an early metal's d and 0.7 for a metal's p."}, "notes": ["Our DFT code projects the states on free atoms' orbitals, made orthogonal by Löwdin's method, and our own script averages over energy, so counts and shares are approximate.", "A shell's centre is the mean energy of the middle 80% of its filled states, over all its element's atoms, and its marks are the means around their 10% and 90% points. Its count includes its share of the bonds, so a formally empty shell has one too.", "Energies are from the Fermi level, and states are counted down to −12 eV, or −17 for La 5d, Ga 4s and Ga 4p. A shell may have gaps between its marks, so its centre is a mean and needn't be a level. Weight in a distant band can pull a mark far out, and the centre too.", "Densities of states are of both spins, and are converged to about 5%, except beside narrow peaks and in dips. Those at the Fermi level are averaged over about 0.1 eV, so beside a steep edge they take in its tail.", "The rest of the states lies in shells that aren't named, such as most elements' outer s, or in no orbital, as between the atoms. Most metals' empty p shells aren't projected on, so their neighbours' counts and shares take in part of that weight.", "The d shell of La is wide enough to take in part of the neighbours' states, so its weight in the filled states and at the Fermi level can be too high.", "The f shell of La is empty in the free atom, so its count is mixed in from other states, and its weight in the filled states and at the Fermi level depends much on the projection.", "These states are calculated without spin–orbit coupling, which would split Au 5d."], "values": {"filled_shells": {"La 5d": {"electrons_per_atom": 2.1, "centre_eV": -2.57, "lower_mark_eV": -6.7, "upper_mark_eV": -0.3}, "La 4f": {"electrons_per_atom": 0.2, "centre_eV": -1.73, "lower_mark_eV": -5.5, "upper_mark_eV": -0.2}, "Au 5d": {"electrons_per_atom": 9.5, "centre_eV": -5.41, "lower_mark_eV": -6.7, "upper_mark_eV": -3.8}, "Ga 4s": {"electrons_per_atom": 1.2, "centre_eV": -6.47, "lower_mark_eV": -9.6, "upper_mark_eV": -1.6}, "Ga 4p": {"electrons_per_atom": 2.1, "centre_eV": -3.7, "lower_mark_eV": -8.1, "upper_mark_eV": -0.6}}, "states_at_the_fermi_level_per_eV_per_atom": 0.43, "mean_states_per_eV_per_atom_in_ranges_from_the_fermi_level": {"−1.5 to 0 eV": 0.43, "−0.3 to 0 eV": 0.4, "0 to 0.3 eV": 0.42, "0 to 1.5 eV": 0.34}, "shares_at_the_fermi_level_percent": {"Ga 4p": 46, "La 5d": 21, "Au 5d": 8, "Ga 4s": 7, "La 4f": 4, "the rest": 13}, "states_at_the_fermi_level_per_eV_per_atom_of_its_element": {"La 5d": 0.74, "La 4f": 0.15, "Au 5d": 0.095, "Ga 4s": 0.063, "Ga 4p": 0.4}}, "structure": {"cell": {"a": 4.363, "c": 8.501}, "sites": [["La", "1a", 0, 0, 0], ["Au", "1b", 0, 0, 0.5], ["Au", "2h", 0.5, 0.5, 0.1601], ["Ga", "4i", 0, 0.5, 0.3265]], "relaxed_in": "r²SCAN", "starting_structure": "a calculated one from the Alexandria database"}, "ground_state": {"method": "r²SCAN", "program": "our DFT code", "energy_above_hull_meV_per_atom": 18, "magnetic_order": "none"}, "notes_on_the_results": {"notes": ["Within 1.5 eV of the Fermi level the density of states, per eV and atom and averaged over about 0.1 eV, is highest (0.48) at −1.40 eV. Within 1.5 eV of the Fermi level it is lowest (0.26) at +0.85 eV."]}, "run_times": {"this_property": ["Our DFT code, r²SCAN single point with density of states (8 atoms, 256 k-points, 1,800-point k-mesh for the density of states): 15 s on 16 vCPUs (AMD EPYC)."]}}